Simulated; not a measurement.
{"title": "H* + H* → H₂(g), at the two atoms of one dimer (Ge–H and Ge–H) on H-covered Ge(001)-2×1, strained by +1.5% in its plane", "sort": "recombinative desorption", "process": "epitaxy on Ge from the vapour, or its doping, pretreatment or contamination", "equation": "H* + H* → H₂(g)", "surface": "H-covered Ge(001)-2×1, strained by +1.5% in its plane: rows of dimers, eight to a cell. Each dangling bond bears H. The site is the two atoms of one dimer (Ge and Ge), which each bear H. In the equation, * marks a group on the surface.", "series": [{"series": "recombinative desorption, as the strain changes (reaction: H* + H* → H₂(g); crystal: Ge; face: (001)-2×1; cover of the other sites: H; at the two atoms of one dimer (Ge–H and Ge–H))", "what_changes": "the strain", "here": "strained by +1.5% in its plane"}, {"series": "recombinative desorption, as the crystal changes (reaction: H* + H* → H₂(g); face: (001)-2×1; cover of the other sites: H; site: the two atoms of one dimer; strain: strained by +1.5% in its plane)", "what_changes": "the crystal", "here": "Ge, at the two atoms of one dimer (Ge–H and Ge–H)"}, {"series": "recombinative desorption, as the cover of the other sites changes (reaction: H* + H* → H₂(g); crystal: Ge; face: (001)-2×1; strain: strained by +1.5% in its plane; at the two atoms of one dimer (Ge–H and Ge–H))", "what_changes": "the cover of the other sites", "here": "H"}, {"series": "recombinative desorption, as the reaction changes (crystal: Ge; face: (001)-2×1; cover of the other sites: H; site: the two atoms of one dimer; strain: strained by +1.5% in its plane)", "what_changes": "the reaction", "here": "H* + H* → H₂(g), at the two atoms of one dimer (Ge–H and Ge–H)"}, {"series": "recombinative desorption, as the site changes (reaction: H* + H* → H₂(g); crystal: Ge; face: (001)-2×1; cover of the other sites: H; strain: strained by +1.5% in its plane)", "what_changes": "the site", "here": "at the two atoms of one dimer (Ge–H and Ge–H)"}], "method": {"slab": "The slab has 7 atomic layers, and was built, before its strain, at the bulk's r²SCAN+rVV10 lattice constants. Its lowest two layers are held, as is the underside's ending of H. The top's reconstruction and cover were chosen, and weren't tested against others. For this record DFT relaxed all but the 64 held atoms of the slab's 160 (Ge₁₁₂H₄₈), in a periodic cell of 16.24 by 16.24 Å at 90° (2.64 nm²) that is 25 Å high.", "dft": "Plane-wave PAW DFT in our DFT code, with a cutoff of 510 eV (around which the plane waves fade out), the single k-point (0.25, 0.25), Gaussian smearing of 0.02 eV and a dipole correction. Each gas is one molecule in a box, at the same cutoff. Structures were converged on r²SCAN+rVV10's own forces, to 0.03 eV/Å unless a doubt says otherwise, by our optimiser, in which a learned potential only chooses the next point. Each energy is then a single point with a search for lower electronic states, magnetic ones included. The values in HSE06-D3(BJ), rev-vdW-DF2 and RPBE are such single points on r²SCAN+rVV10's structures, and not those methods' own minima or saddles. RPBE has no dispersion term, so can put a state that dispersion binds, as it does a large adsorbed molecule, far too high.", "search": "Paths were searched with the potential PET-MAD (PET-MAD-S 1.6, learned from r²SCAN without spin), with D3(BJ) added. From 3 choices of reacting atoms it relaxed 190 poses with the bonds half made, tried to climb from 3 of them to saddles, and drove the bonds from 20 other starts, and found 23 paths, repeats included. One of the lowest paths was then tried in DFT. Each saddle has a negative curvature in DFT, and was followed down on both sides. A lower path, or another reaction altogether, may exist.", "clusters": "A value “on a cluster” is the slab's in HSE06-D3(BJ), plus the named method's less HSE06-D3(BJ)'s on H14Ge9, which is cut from each structure around the reacting atoms, with H on its 12 cut bonds. A gas is its own cluster. Those runs are our DFT code's, all-electron and scalar-relativistic, with the functionals in x2c-TZVPPall with added diffuse functions, and with no counterpoise correction. Whatever the cluster leaves out, such as most of a molecule's binding by dispersion, stays the hybrid's. As a test of the cut, the change from r²SCAN+rVV10 to HSE06-D3(BJ) in the barrier differs by 0.01 eV between cluster and slab, or 0% of that value.", "zero_point_terms": "They are harmonic, from the vibrations of 8 atoms at and around the reacting bonds, with all the others held. Each is for r²SCAN+rVV10's own states, and needn't suit a method whose value is between others.", "warnings": "The optimiser's points go through the program's interface for dynamics, which can warn of a trajectory's energy whenever the search jumps to an unrelated structure. A real change of electronic state at a given structure shows against its single point, and is then listed as a doubt."}, "known_errors": ["This sort of step missed our check against measurements. Against 6 measured barriers to the desorption of H₂ from Si, Ge and diamond, and of HCl and HBr from Ge, with zero-point terms added and the lowest of our mechanisms for each, r²SCAN+rVV10 was off by 0.33 eV on average (15% of their mean size), and too high in 4. On the same structures the error was 0.34 eV (15%) in HSE06-D3(BJ), 0.43 eV (19%) in rev-vdW-DF2, 0.49 eV (21%) in RPBE. Of 8 differences over 0.3 eV between those cases, r²SCAN+rVV10 had the right sign in 8, and was off by 0.63 eV (39%) on average. Most of the references rest on desorption peaks with an assumed prefactor, and are uncertain by about 15%. The largest misses, on diamond, are each for one mechanism. ", "In 94 random steps of this kind, a second search with two to four times the tries found a path more than 0.1 eV lower, or one with no barrier, in 6, where barriers averaged 1.0 eV. Six slower ones hadn't ended, and neither search can find a mechanism that wasn't among its routes.", "On our structures, mostly of non-metals, VASP's single points repeated 133 of r²SCAN+rVV10's barriers to 0.008 eV on average (1% of their mean size), and 159 reaction energies to 0.012 eV (1%). A finer k-mesh moved such values by under 0.01 eV on average (under 1%), and by 0.17 eV at most.", "Energies are electronic ones, extrapolated to no smearing, with no zero-point, thermal or entropy terms and no spin–orbit coupling. They hold for this slab and coverage, and the slab's size wasn't varied for this case."], "reacting_bonds": {"site_and_mechanism": "the two groups join and leave", "bonds_to_form": ["H159–H160"], "bonds_to_break": ["Ge11–H159", "Ge12–H160"], "pairs_that_the_search_drew_together": ["Ge12–H159"]}, "outcome": "One saddle was found on the path.", "values": [{"quantity": "barrier", "definition": "The energy of the saddle less that of the surface before the step.", "eV": {"r²SCAN+rVV10": 2.1, "HSE06-D3(BJ)": 2.15, "rev-vdW-DF2": 1.78, "RPBE": 1.86, "ωB97M-V on a cluster": 2.49}, "agreement": "The slab's 3 methods with dispersion span 0.37 eV, or 18% of r²SCAN+rVV10's value.", "zero_point_term_to_add_eV": {"r²SCAN+rVV10": -0.12}}, {"quantity": "reverse barrier", "definition": "The energy of the saddle less that of the path's end.", "eV": {"r²SCAN+rVV10": 0.75, "HSE06-D3(BJ)": 0.83, "rev-vdW-DF2": 0.86, "RPBE": 0.97, "ωB97M-V on a cluster": 1.06}, "agreement": "The slab's 3 methods with dispersion span 0.11 eV, or 15% of r²SCAN+rVV10's value.", "zero_point_term_to_add_eV": {"r²SCAN+rVV10": -0.03}}, {"quantity": "reaction energy", "definition": "The energy of the products apart less that of the surface before the step. It's negative where the step releases energy. The surface after is the lowest of 3 relaxed forms.", "eV": {"r²SCAN+rVV10": 1.4, "HSE06-D3(BJ)": 1.4, "rev-vdW-DF2": 0.97, "RPBE": 0.87, "ωB97M-V on a cluster": 1.51}, "agreement": "The slab's 3 methods with dispersion agree on the sign, and span 0.43 eV, or 31% of r²SCAN+rVV10's value. RPBE, without dispersion, has the same sign as r²SCAN+rVV10.", "zero_point_term_to_add_eV": {"r²SCAN+rVV10": -0.13}}, {"quantity": "reaction energy before anything leaves", "definition": "The energy of the path's end less that of the surface before the step.", "eV": {"r²SCAN+rVV10": 1.35, "HSE06-D3(BJ)": 1.32, "rev-vdW-DF2": 0.92, "RPBE": 0.88, "ωB97M-V on a cluster": 1.42}, "agreement": "The slab's 3 methods with dispersion agree on the sign, and span 0.43 eV, or 32% of r²SCAN+rVV10's value. RPBE, without dispersion, has the same sign as r²SCAN+rVV10.", "zero_point_term_to_add_eV": {"r²SCAN+rVV10": -0.09}}, {"quantity": "desorption energy of what leaves", "definition": "The energy of the products apart less that of the path's end. It includes the surface's relaxation afterwards, and no barrier to it was searched for.", "eV": {"r²SCAN+rVV10": 0.05, "HSE06-D3(BJ)": 0.08, "rev-vdW-DF2": 0.05, "RPBE": -0.02, "ωB97M-V on a cluster": 0.08}, "agreement": "The slab's 3 methods with dispersion agree on the sign, and span 0.03 eV.", "zero_point_term_to_add_eV": {"r²SCAN+rVV10": -0.05}}], "rate_constants": {"about": "log₁₀ of rates in s⁻¹ over one saddle at one site, by harmonic transition-state theory. Each takes its method's energies, and r²SCAN+rVV10's quantum vibrations of the atoms that the zero-point terms cover, with those under 50 cm⁻¹ raised to that. The spread is that of the methods with dispersion. It isn't the whole error, since tunnelling, other paths, anharmonic motion and the other atoms' entropy are left out. None is given where a barrier is too low for the theory, or from a molecule that the method binds by under 3kT. They haven't been checked against measurements, and aren't rates of growth or etching.", "tables": [{"of": "From the surface before the step over the saddle.", "rates": [{"celsius": 300, "log10_per_second": {"r²SCAN+rVV10": -4.0, "HSE06-D3(BJ)": -4.4, "rev-vdW-DF2": -1.2, "RPBE": -1.8, "ωB97M-V on a cluster": -7.4}, "spread_in_decades": 6.2}, {"celsius": 400, "log10_per_second": {"r²SCAN+rVV10": -1.3, "HSE06-D3(BJ)": -1.7, "rev-vdW-DF2": 1.0, "RPBE": 0.5, "ωB97M-V on a cluster": -4.2}, "spread_in_decades": 5.2}, {"celsius": 500, "log10_per_second": {"r²SCAN+rVV10": 0.6, "HSE06-D3(BJ)": 0.3, "rev-vdW-DF2": 2.7, "RPBE": 2.2, "ωB97M-V on a cluster": -1.9}, "spread_in_decades": 4.6}]}]}, "states": {"about": "All of these are r²SCAN+rVV10's, unless a key names another method. An atom's number is its place in the cell, and a bonded neighbour is any atom within about 1.3 times the sum of the covalent radii, which at a saddle can be a mere contact. Energies count from the surface before the step, with any arriving gas far away. An imaginary wavenumber is from DFT's curvature along a direction that the optimiser's model gave, so its size is a lower limit. Stiff vibrations are the harmonic ones above 1300 cm⁻¹, of the atoms around the reacting bonds alone. Bader's charges are left out where their basins were doubtful, and on a slab with covalent bonds between like atoms, where their signs can mislead. Löwdin's are on another scale, and are too positive by the electrons that their orbitals miss, as their mean shows. A slab's gap and edges are those of the whole thin slab at its k-points, surface states and underside included, so they aren't the material's own. Those points omit Γ, so they can overstate even the slab's gap, and serve only to compare states. Where a molecule has no bound empty level, its LUMO is a state of its box. The dipole is the whole cell's, and is positive where its positive end is on top.", "in_order": [{"state": "the surface before the step", "is": "a minimum", "energy_eV": 0.0, "lengths_Å": {"H159–H160": 3.53, "Ge11–H159": 1.54, "Ge12–H160": 1.54, "Ge12–H159": 3.35}, "stiff_vibrations_per_cm": [2044, 2051], "bonded_neighbours_Å": {"Ge11": "H159 1.54, Ge23 2.47, Ge27 2.47, Ge12 2.50", "Ge12": "H160 1.54, Ge28 2.47, Ge24 2.47, Ge11 2.50", "H159": "Ge11 1.54", "H160": "Ge12 1.54"}, "loewdin_charges_e": {"Ge11": 0.09, "Ge12": 0.09, "H159": -0.02, "H160": -0.02, "mean of all atoms": 0.03}, "gap_eV": {"r²SCAN+rVV10": 1.72, "HSE06-D3(BJ)": 2.1}, "band_edges_from_the_vacuum_eV": {"r²SCAN+rVV10": {"highest_filled": -5.17, "lowest_empty": -3.46}, "HSE06-D3(BJ)": {"highest_filled": -5.34, "lowest_empty": -3.24}}, "dipole_e_Å": 0.16}, {"state": "the path's start", "is": "a minimum", "energy_eV": 0.0, "lengths_Å": {"H159–H160": 3.53, "Ge11–H159": 1.54, "Ge12–H160": 1.54, "Ge12–H159": 3.35}}, {"state": "the saddle", "is": "a saddle", "energy_eV": 2.1, "lengths_Å": {"H159–H160": 0.94, "Ge11–H159": 1.85, "Ge12–H160": 1.98, "Ge12–H159": 2.68}, "angles_deg": {"Ge11–H159–H160": 99, "Ge12–H160–H159": 131}, "imaginary_wavenumber_per_cm": 798, "stiff_vibrations_per_cm": [1772], "bonded_neighbours_Å": {"Ge11": "H159 1.85, Ge27 2.47, Ge23 2.47, Ge12 2.56", "Ge12": "Ge28 2.50, Ge24 2.50, Ge11 2.56", "H159": "H160 0.94, Ge11 1.85", "H160": "H159 0.94"}, "loewdin_charges_e": {"Ge11": 0.14, "Ge12": -0.09, "H159": 0.01, "H160": 0.08, "mean of all atoms": 0.03}, "gap_eV": {"r²SCAN+rVV10": 1.47, "HSE06-D3(BJ)": 1.81}, "dipole_e_Å": 0.13}, {"state": "the path's end", "is": "a minimum", "energy_eV": 1.35, "lengths_Å": {"H159–H160": 0.74, "Ge11–H159": 3.18, "Ge12–H160": 3.99, "Ge12–H159": 4.5}, "stiff_vibrations_per_cm": [4383], "bonded_neighbours_Å": {"Ge11": "Ge27 2.45, Ge23 2.45, Ge12 2.50", "Ge12": "Ge11 2.50, Ge28 2.54, Ge24 2.54", "H159": "H160 0.74", "H160": "H159 0.74"}, "loewdin_charges_e": {"Ge11": 0.21, "Ge12": -0.11, "H159": 0.04, "H160": 0.04, "mean of all atoms": 0.03}, "gap_eV": {"r²SCAN+rVV10": 1.15, "HSE06-D3(BJ)": 1.52}, "dipole_e_Å": 0.15}, {"state": "the surface after the step", "is": "a minimum", "bonded_neighbours_Å": {"Ge11": "Ge23 2.45, Ge27 2.45, Ge12 2.50", "Ge12": "Ge11 2.50, Ge28 2.54, Ge24 2.54"}, "loewdin_charges_e": {"Ge11": 0.21, "Ge12": -0.1, "mean of all atoms": 0.03}, "gap_eV": {"r²SCAN+rVV10": 1.09, "HSE06-D3(BJ)": 1.46}, "band_edges_from_the_vacuum_eV": {"r²SCAN+rVV10": {"highest_filled": -5.1, "lowest_empty": -4.01}, "HSE06-D3(BJ)": {"highest_filled": -5.25, "lowest_empty": -3.78}}, "dipole_e_Å": 0.12}, {"state": "the leaving gas", "is": "a molecule of H₂", "lengths_Å": {"H159–H160": 0.74}, "stiff_vibrations_per_cm": [4428], "bonded_neighbours_Å": {"H159": "H160 0.74", "H160": "H159 0.74"}, "loewdin_charges_e": {"H159": 0.04, "H160": 0.04, "mean of all atoms": 0.04}, "homo_lumo_gap_eV": {"r²SCAN+rVV10": 10.91, "HSE06-D3(BJ)": 11.49}}]}, "structures": {"about": "Positions in Å of the reacting groups and the atoms that hold them, with the vacuum along +z. The slab is periodic in its plane, so two bonded atoms may be printed a cell apart. The minima and saddles are r²SCAN+rVV10's.", "the path's start": "Ge11 8.90 8.12 15.22; Ge12 11.40 8.12 15.22; Ge23 8.25 6.09 13.98; Ge24 12.05 6.09 13.98; Ge27 8.25 10.15 13.98; Ge28 12.05 10.15 13.98; H159 8.39 8.12 16.67; H160 11.92 8.12 16.67", "the saddle": "Ge11 8.99 8.12 15.04; Ge12 11.52 8.12 15.42; Ge23 8.21 6.04 13.97; Ge24 12.09 6.14 14.02; Ge27 8.21 10.20 13.97; Ge28 12.09 10.11 14.02; H159 9.26 8.13 16.87; H160 10.20 8.13 16.89", "the path's end": "Ge11 9.22 8.12 14.85; Ge12 11.60 8.12 15.62; Ge23 8.23 6.05 13.98; Ge24 12.05 6.18 14.04; Ge27 8.23 10.19 13.99; Ge28 12.05 10.06 14.04; H159 7.54 7.91 17.55; H160 8.25 7.92 17.78"}, "run_times": ["relaxations with the learned potential PET-MAD and D3(BJ) (160 atoms): 32 s on 8 vCPUs (AMD EPYC).", "search for the step's paths with the learned potential PET-MAD and D3(BJ) (160 atoms): 1,306 s on 16 vCPUs (AMD EPYC).", "r²SCAN+rVV10 relaxation in our DFT code, with the learned potential PET-MAD choosing the steps, 4 runs (158 to 160 atoms): 111 to 180 s each on 16 vCPUs (AMD EPYC, Intel Xeon).", "r²SCAN+rVV10 single point in our DFT code, with a search for lower electronic states, 8 runs (158 to 160 atoms): 212 to 754 s each on 16 vCPUs (AMD EPYC, Intel Xeon).", "r²SCAN+rVV10 search for saddles and their ends in our DFT code, with the learned potential PET-MAD choosing the steps (160 atoms): 1,328 s on 16 vCPUs (AMD EPYC).", "r²SCAN+rVV10 relaxation of a molecule in our DFT code, with the learned potential PET-MAD choosing the steps (2 atoms): 44 s on 8 vCPUs (Intel Xeon).", "r²SCAN+rVV10 single point of a molecule in our DFT code, with a search for lower electronic states (2 atoms): 78 s on 8 vCPUs (Intel Xeon).", "rev-vdW-DF2 single point of a molecule in our DFT code, with a search for lower electronic states (2 atoms): 41 s on 8 vCPUs (Intel Xeon).", "RPBE single point of a molecule in our DFT code, with a search for lower electronic states (2 atoms): 22 s on 8 vCPUs (Intel Xeon).", "HSE06-D3(BJ) single point of a molecule in our DFT code, with a search for lower electronic states (2 atoms): 37 s on 8 vCPUs (Intel Xeon).", "rev-vdW-DF2 single point in our DFT code, with a search for lower electronic states (160 atoms): 360 s on 16 vCPUs (Intel Xeon).", "RPBE single point in our DFT code, with a search for lower electronic states (160 atoms): 236 s on 16 vCPUs (Intel Xeon).", "a run of our DFT code that needed more memory, 2 runs (158 to 160 atoms): 652 to 690 s each on 16 vCPUs (Intel Xeon).", "HSE06-D3(BJ) single point in our DFT code, with a search for lower electronic states (160 atoms): 847 s on 32 vCPUs (AMD EPYC).", "rev-vdW-DF2 single points on 3 structures in our DFT code, with a search for lower electronic states (160 atoms): 692 s on 16 vCPUs (AMD EPYC).", "RPBE single points on 3 structures in our DFT code, with a search for lower electronic states (160 atoms): 872 s on 16 vCPUs (AMD EPYC).", "HSE06-D3(BJ) single points on 3 structures in our DFT code, with a search for lower electronic states (160 atoms): 4,632 s on 32 vCPUs (Intel Xeon).", "r²SCAN+rVV10 force constants by finite differences in our DFT code, 4 runs (158 to 160 atoms): 1,336 to 2,411 s each on 16 vCPUs (AMD EPYC, Intel Xeon).", "r²SCAN+rVV10 force constants by finite differences in our DFT code (2 atoms): 83 s on 8 vCPUs (Intel Xeon).", "single points of a molecule or a capped cluster in HSE06-D3(BJ), ωB97M-V, r²SCAN+rVV10, in a triple-zeta basis, in our DFT code, 5 runs (2 to 23 atoms): 3 to 94 s each on 8 vCPUs (Intel Xeon)."]}